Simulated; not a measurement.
{"material": "amorphous Al₆₅Hf₁₉La₁₆ oxide", "nominal_atomic_percent": {"Al": 25.05, "Hf": 7.32, "La": 6.17, "O": 61.46}, "how_its_cells_were_made": "The learned potential PET-MAD-S 1.6 cooled 6 melts of about 97 atoms (starting temperature 3200 to 4100 K) at 71 to 91 K/ps, with its pressure corrected to DFT's, to 45% of their starting temperature, and then to 300 K in a few ps. VASP, in r²SCAN+rVV10 without spin, then relaxed each glass's atoms and volume at 0 K. Springs kept the hot anions from pairing. So fast a quench leaves more disorder than a real glass has, and the composition may really crystallise or unmix.", "cells": 6, "density": {"method": "The volume that VASP's r²SCAN+rVV10 gave after the learned potential's quench.", "known_error": "It was 4% from the measured density (root mean square) in 45 oxide glasses and dense films.", "g_per_cm3": 5.25}, "thermal_conductivity": {"method": "Calculated by the harmonic theory of Allen and Feldman, in r²SCAN+rVV10 without spin, by our plane-wave PAW DFT code. That relaxed each cell's atoms again at its volume, to 0.003 eV/Å, and found its force constants by perturbation theory, at 500 eV and Γ. They were interpolated to 4×4×4 wavevectors, with the long-ranged forces of the Born charges. A mode's diffusivity sums its couplings to the others by the heat flux, and we gave that sum's delta function a Gaussian's standard deviation of 1.3 to 1.4 meV, which is four spacings of the lower half of the modes. The modes have Bose–Einstein statistics, and the structure is frozen at every temperature. Anharmonicity, the long free paths of sound waves, any electrons' heat and a film's interfaces are left out.", "known_error": "It usually reads low, and it failed its check on films. For about 55 bulk oxide glasses at room temperature, it gave a median 0.8 of the measured value, and 0.65 to 1.1 for eight in ten. About a quarter of those were measured as diffusivities, which we multiplied by our own heat capacities. For 19 oxide and nitride films the median was 0.8 too, but that range was 0.5 to 1.6, and it predicted the changes between one laboratory's films no better than assuming none. In–Zn and In–Ga–Zn oxides read 0.45 to 0.75, and no oxide of Hf or Zr could be checked. Other temperatures are nearly unchecked, and the cold values can be much lower still, as Si₃N₄'s was at 100 K.", "numerical_tests": "In tests on three to fourteen oxide cells each, other k-points, a higher cutoff or HSE06 moved the value at 300 K by under 2%. Twice the atoms moved Al₂O₃'s by 2%, and SiO₂'s by −1 ± 8%. VASP's force constants, with our own sum, agreed within 3% in two cells.", "at_300_k_w_per_m_k": 0.917, "its_standard_error_over_the_cells": 0.03, "by_cell_at_300_k_w_per_m_k": {"1": 0.848, "2": 1.04, "3": 0.921, "4": 0.874, "5": 0.899, "6": 0.92}, "thermal_diffusivity_at_300_k_mm2_per_s": 0.383, "by_temperature_w_per_m_k": {"100 K": 0.387, "150 K": 0.577, "200 K": 0.725, "250 K": 0.835, "300 K": 0.917, "400 K": 1.02, "500 K": 1.08, "600 K": 1.12}}, "minimum_thermal_conductivity": {"method": "Cahill and Pohl's formula, for comparison, with the speeds of sound from Voigt's averages of VASP's r²SCAN+rVV10 elastic constants. For those a learned potential proposed how the ions follow a strain.", "known_error": "For about 75 oxides and nitrides, the value at 300 K was a median 1.0 times the measured one, and 0.7 to 1.6 for eight in ten. Such cells' Young's moduli average about a fifth under the measured ones, so the speeds are probably a tenth low.", "longitudinal_and_transverse_speeds_km_per_s": [5.74, 3.14], "at_300_k_w_per_m_k": 1.1, "at_high_temperature_w_per_m_k": 1.3}, "thermodynamics": {"method": "Our harmonic sums over the same r²SCAN+rVV10 modes of our DFT code, at constant volume.", "known_error": "They weren't checked against measurements. They leave out anharmonicity, expansion, the glass transition and the configurational entropy.", "heat_capacity_j_per_g_k": {"100 K": 0.165, "150 K": 0.261, "200 K": 0.342, "250 K": 0.406, "300 K": 0.455, "400 K": 0.521, "500 K": 0.561, "600 K": 0.585}, "vibrational_entropy_at_300_k_j_per_k_and_mole_of_atoms": 16.8, "zero_point_energy_mev_per_atom": 79.6}, "vibrations": {"method": "Our sums over the same harmonic r²SCAN+rVV10 modes and Allen–Feldman diffusivities of our DFT code, with the cells pooled. A participation ratio is 1 where all atoms share a mode's energy equally.", "known_error": "They weren't checked against measurements. In four cells of various glasses, VASP's wavenumbers agreed within about 5 cm⁻¹ (root mean square). So small a cell describes the lowest band poorly, and overstates a localised mode's participation ratio.", "columns": ["per cent of the modes", "their mean diffusivity in mm²/s", "per cent of the conductivity at 300 K", "their mean participation ratio at Γ", "per cent of the infrared intensity at Γ, by the Born charges of every cell"], "by_wavenumber_per_cm": {"0 to 100": [6.8, 0.589, 14.8, 0.14, 1.0], "100 to 200": [14.3, 0.401, 20.4, 0.3, 5.5], "200 to 300": [14.8, 0.405, 19.8, 0.45, 9.5], "300 to 400": [14.3, 0.396, 16.8, 0.43, 13.5], "400 to 500": [12.5, 0.368, 11.9, 0.4, 13.2], "500 to 600": [10.8, 0.304, 7.2, 0.35, 17.6], "600 to 700": [9.6, 0.264, 4.5, 0.31, 16.0], "700 to 800": [8.3, 0.24, 2.8, 0.24, 12.6], "800 to 900": [6.2, 0.215, 1.5, 0.17, 8.1], "900 to 1000": [2.3, 0.15, 0.3, 0.08, 2.9], "1000 to 1100": [0.1, 0.075, 0.0, 0.02, 0.1]}}, "dielectric_response": {"method": "Perturbation theory in r²SCAN+rVV10 by our DFT code, on a shifted 2×2×2 mesh, with the ions' part from the harmonic modes at Γ. One soft mode can dominate that part in a cell, so these are medians over every cell.", "known_error": "These weren't themselves checked against measurements. In 356 oxide cells both constants were a median 2% above those of a method in VASP, whose static constant erred by about 25% against measured oxides. That one was 1.6 to 1.8 times too high for five of nine films with much La or Zr, and only 0.4 to 0.6 of the four highest measured constants, those of Nb₂O₅, SrTa₂O₆, LaLuO₃ and a bismuth borate.", "electronic_dielectric_constant": 3.37, "static_dielectric_constant": 13.0, "mean_born_charges_e": {"Al": 2.82, "Hf": 4.61, "La": 4.01, "O": -2.1}}, "run_times": ["r²SCAN+rVV10 relaxation, perturbation theory with a field and Allen–Feldman sums in our DFT code, 6 runs (96 to 101 atoms): 408 to 517 s each on 16 vCPUs (AMD EPYC)."]}